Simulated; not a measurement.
{"formula": "C11H16ClN3O6S2", "space_group": "P-1", "property": "orbital make-up of the electronic states", "method": {"name": "r²SCAN+rVV10, with Löwdin's projections of the states", "program": "our DFT code", "known_error": "In our tests on 61 crystals, our DFT code and VASP agreed within 0.05 eV on a centre and 1 point on a share nine times in ten, but another choice of orbitals often changes a share by 10 to 60% of itself, and typically moves a centre by 0.1 eV, or by 0.3 for an early metal's d and 0.7 for a metal's p."}, "notes": ["Our DFT code projects the states on free atoms' orbitals, made orthogonal by Löwdin's method, and our own script averages over energy, so counts and shares are approximate.", "A shell's centre is the mean energy of the middle 80% of its filled states, over all its element's atoms, and its marks are the means around their 10% and 90% points. Its count includes its share of the bonds, so a formally empty shell has one too.", "Energies are from the valence-band top, and states are counted down to −12 eV. A shell may have gaps between its marks, so its centre is a mean and needn't be a level. Weight in a distant band can pull a mark far out, and the centre too.", "The shares of the highest filled and the lowest empty state are means over any states that are degenerate with them. Those within 0.3 eV can differ, since a flatter band nearby can outweigh that state.", "The rest of the states lies in shells that aren't named, such as most elements' outer s, or in no orbital, as between the atoms.", "The remaining notes are on the crystal's structure and ground state.", "In a crystal of molecules, the gap in r²SCAN+rVV10 was typically 35 to 45% narrower than by G₀W₀ in our tests."], "caution": "Some of these results are doubtful; see the notes after them.", "structure": {"cell": {"a": 6.629, "b": 9.686, "c": 12.726, "alpha": 86.7, "beta": 77.45, "gamma": 71.22}, "sites": [["C", "2i", 0.0024, 0.2681, 0.1364], ["C", "2i", 0.0489, 0.4352, 0.8263], ["C", "2i", 0.1302, 0.0869, 0.5048], ["C", "2i", 0.1312, 0.4545, 0.195], ["C", "2i", 0.1598, 0.3099, 0.1752], ["C", "2i", 0.1729, 0.9362, 0.5522], ["C", "2i", 0.1761, 0.6188, 0.8884], ["C", "2i", 0.1986, 0.4752, 0.8711], ["C", "2i", 0.2228, 0.0123, 0.1246], ["C", "2i", 0.3101, 0.4918, 0.4733], ["C", "2i", 0.4973, 0.515, 0.3905], ["H", "2i", 0.0251, 0.1684, 0.5661], ["H", "2i", 0.1019, 0.8969, 0.8984], ["H", "2i", 0.1927, 0.9084, 0.1314], ["H", "2i", 0.1908, 0.5972, 0.5035], ["H", "2i", 0.2066, 0.0393, 0.288], ["H", "2i", 0.2502, 0.4832, 0.2279], ["H", "2i", 0.2408, 0.9297, 0.6238], ["H", "2i", 0.2311, 0.4279, 0.4387], ["H", "2i", 0.2822, 0.1108, 0.4738], ["H", "2i", 0.287, 0.8536, 0.4932], ["H", "2i", 0.2946, 0.6461, 0.9225], ["H", "2i", 0.341, 0.0126, 0.0499], ["H", "2i", 0.3312, 0.2611, 0.646], ["H", "2i", 0.3891, 0.5904, 0.6429], ["H", "2i", 0.4345, 0.1409, 0.7419], ["H", "2i", 0.437, 0.584, 0.3258], ["O", "2i", 0.0262, 0.098, 0.4154], ["O", "2i", 0.0975, 0.7334, 0.2605], ["O", "2i", 0.0958, 0.1641, 0.8869], ["O", "2i", 0.3894, 0.4106, 0.5615], ["O", "2i", 0.438, 0.2078, 0.3008], ["O", "2i", 0.4345, 0.8457, 0.8945], ["N", "2i", 0.0189, 0.127, 0.1259], ["N", "2i", 0.3051, 0.1905, 0.7067], ["N", "2i", 0.3171, 0.0295, 0.2152], ["S", "2i", 0.0782, 0.2545, 0.7931], ["S", "2i", 0.3937, 0.1763, 0.2007], ["Cl", "2i", 0.4189, 0.3438, 0.9069]], "relaxed_in": "r²SCAN+rVV10", "starting_structure": "a measured one from the Crystallography Open Database"}, "values": {"filled_shells": {"C 2p": {"electrons_per_atom": 2.7, "centre_eV": -5.59, "lower_mark_eV": -9.7, "upper_mark_eV": -1.7}, "H 1s": {"electrons_per_atom": 0.6, "centre_eV": -6.14, "lower_mark_eV": -10.4, "upper_mark_eV": -2.6}, "O 2p": {"electrons_per_atom": 4.7, "centre_eV": -4.0, "lower_mark_eV": -7.8, "upper_mark_eV": -1.7}, "N 2p": {"electrons_per_atom": 3.9, "centre_eV": -5.32, "lower_mark_eV": -9.8, "upper_mark_eV": -1.2}, "S 3p": {"electrons_per_atom": 1.5, "centre_eV": -7.69, "lower_mark_eV": -10.5, "upper_mark_eV": -4.8}, "Cl 3p": {"electrons_per_atom": 5.0, "centre_eV": -3.57, "lower_mark_eV": -7.0, "upper_mark_eV": -1.6}}, "shares_within_0.3_eV_of_the_valence_band_top_percent": {"C 2p": 48, "N 2p": 39, "O 2p": 7, "H 1s": 3, "the rest": 2}, "shares_within_0.3_eV_of_the_conduction_band_bottom_percent": {"C 2p": 80, "O 2p": 4, "S 3p": 3, "Cl 3p": 3, "N 2p": 2, "H 1s": 1, "the rest": 8}, "shares_of_the_highest_filled_state_percent": {"C 2p": 48, "N 2p": 40, "O 2p": 6, "H 1s": 3, "the rest": 2}, "shares_of_the_lowest_empty_state_percent": {"C 2p": 81, "O 2p": 4, "S 3p": 3, "Cl 3p": 3, "N 2p": 1, "the rest": 7}}, "ground_state": {"method": "r²SCAN+rVV10", "program": "our DFT code", "energy_above_hull_meV_per_atom": 289, "magnetic_order": "none"}, "notes_on_the_results": {"notes": ["What a shell has below the lowest energy that is counted, as in the 2s bands of N, O and F, is left out, so its count can be short. That limit may run through a band here, so the marks and centres of H 1s and S 3p may depend on it."]}, "run_times": {"this_property": ["Our DFT code, r²SCAN+rVV10 single point with density of states (78 atoms, 36 k-points, 270-point k-mesh for the density of states): 2.9 min on 16 vCPUs (AMD EPYC)."]}}